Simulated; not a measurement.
{"material": "amorphous SiO₂/largely crystalline HfO₂ with an oxide layer of 75% Mo and 25% Pb", "family": "dipole layers between amorphous silica and largely crystalline hafnia", "design": {"dopant": "Mo", "codopant": "Pb", "share": 25}, "added_cations_1e14_per_cm2": {"Mo": 5.44, "Pb": 1.81}, "method": "Learned potentials made this structure. NEP89 quenched the two films, and PET-MAD relaxed them, and then, with every mass set to 25 u, melted the middle of the stack at 5000 K, held it at 3200 K for 4.5 ps, cooled it to 1400 K in 9 ps and then to 100 K, and relaxed it. r²SCAN at 500 eV (PAW, Γ point, dipole correction) then relaxed it for up to 12 steps, towards 0.12 eV/Å. Atoms tagged 0 stayed where the potentials put them, and those tagged 2 moved as one body. The undoped stacks' and crystalline oxides' values were calculated beforehand in the DFT code, with the same PAW files. A threshold shift is the vacuum step of a blank, which is the same stack with a layer of HfO₂, less this stack's.", "check_against_measurements": "This method missed its check: for six elements, differences between mean shifts were 0.32 V off, where 0.25 was allowed and predicting no change gives 0.44. That supports a large change's direction, and not its size. The other quantities are unchecked. No measured shift was compared for Mo. No measured shift was compared for Pb.", "limits": "There is no silicon channel, gate metal or fixed charge, and the layer was put at the interface by hand. The potentials have no explicit long-range electrostatics. PET-MAD's energies favour large dipoles more than r²SCAN's do, so it probably exaggerates differences between layers. The slab's free faces can set its gap. The melt's height is fixed by an assumed volume for each oxide, which the added thickness mostly repeats.", "note": "This is one small glass. Its step scatters from glass to glass by 0.6 to 1.2 V, depending on the layer, so only the mean of many is a prediction. A state's shares are as the DFT code divides it among the atoms, and another division would give other shares.", "zero_of_the_shifts": "The blank only adds HfO₂ to HfO₂, which should shift nothing, yet its vacuum step lies 0.26 ± 0.05 V from that of the stack with no layer, for an unknown cause. So the zero of these shifts is unsure by about that much, and those from the blank were mostly more negative than the measured ones.", "threshold_shift_of_all_cells_V": {"mean": -0.467, "standard_error": 0.072, "cells": 124, "mean_from_the_stack_with_no_layer": -0.209}, "r2SCAN": {"vacuum_step_hafnia_less_silica_eV": -0.278, "slab_gap_eV": 1.44, "highest_filled_state_shares": {"O": 0.95, "Si": 0.0, "Hf": 0.05, "Mo": 0.0, "Pb": 0.0}, "lowest_empty_state_shares": {"O": 0.39, "Si": 0.01, "Hf": 0.01, "Mo": 0.59, "Pb": 0.0}, "threshold_shift_V": -0.748, "largest_force_left_eV_per_angstrom": 0.194, "dopants": {"Mo": {"effective_coordination_number": 4.23, "oxygen_bond_angstrom": 1.798, "share_of_its_oxygens_on_Si": 0.16, "share_of_its_oxygens_on_Hf": 0.52}, "Pb": {"effective_coordination_number": 3.47, "oxygen_bond_angstrom": 2.375, "share_of_its_oxygens_on_Si": 0.43, "share_of_its_oxygens_on_Hf": 0.14}}, "Si_O_Si_bridges": 45, "oxygens_on_one_Si": 6, "O_O_bonds": 0}, "structure_from_the_learned_potentials": {"cell_angstrom": [10.5, 10.5, 30.0], "elements": "O Si O Si O O O O O O Si O Si O O O O Si O Si O O O Si O O Si O O O O Si Si Si O O Si O Si O O O O O O O Si Si Si O Si O Si Si O Si O O O O Si O Si Si O O O O O O Si O O Hf O O O O O O O Hf O O Hf O O Hf Hf Hf Hf O O O O O Hf O O O O O Hf O Hf Hf Hf O Hf O Hf Hf O O O Hf O Hf Hf O O O O Hf O O O O O O Hf O O Hf O O Hf O O Hf Hf O O O O O Mo O O Mo O Pb O O O O O O O O Mo Mo Mo Mo O O O O Pb O O O", "tags": "1000110001011011010110111001100111110001110011100010011110000100000001001121121222111222111222112121122121211221121121122122122221122211211222111111111111111111111111111111", "positions_angstrom": [[1.007, 3.413, 9.897], [8.499, 0.38, 6.236], [6.005, 5.307, 7.828], [9.253, 5.872, 6.771], [5.108, 0.84, 12.062], [7.133, 3.495, 9.403], [2.183, 1.842, 8.016], [8.112, 10.235, 7.679], [0.698, 2.908, 6.096], [6.489, 8.855, 8.961], [9.8, 2.844, 6.943], [10.43, 5.932, 10.037], [0.968, 1.977, 9.121], [5.594, 0.103, 7.209], [3.997, 4.879, 16.611], [0.809, 0.723, 10.107], [1.512, 9.627, 7.685], [6.92, 8.333, 10.403], [10.091, 1.973, 8.28], [9.618, 7.251, 9.536], [4.68, 4.25, 9.896], [7.318, 10.379, 5.224], [6.292, 0.848, 9.614], [4.963, 4.444, 11.504], [7.058, 9.637, 11.399], [7.854, 5.862, 5.938], [1.434, 7.113, 5.921], [1.602, 9.376, 11.705], [2.77, 8.19, 9.678], [1.994, 0.681, 5.656], [9.397, 4.352, 7.309], [2.544, 8.143, 11.313], [0.32, 9.903, 10.894], [0.078, 4.457, 10.732], [0.159, 6.497, 14.036], [5.877, 7.263, 10.941], [5.011, 2.874, 6.021], [5.503, 6.865, 5.72], [4.252, 7.87, 5.728], [8.284, 7.455, 10.435], [3.903, 8.357, 12.147], [9.107, 3.867, 11.016], [9.069, 6.907, 8.034], [4.816, 9.271, 5.012], [10.373, 8.683, 9.857], [6.577, 4.333, 11.77], [7.603, 3.365, 10.935], [2.5, 8.381, 8.077], [2.096, 2.129, 6.412], [8.59, 2.023, 6.213], [5.059, 7.244, 12.356], [5.71, 4.23, 5.44], [5.738, 3.947, 8.704], [1.259, 5.829, 13.081], [0.695, 4.593, 12.206], [6.483, 0.659, 11.228], [1.858, 6.818, 11.939], [1.685, 7.072, 7.541], [0.053, 6.23, 5.803], [9.991, 10.393, 5.93], [1.025, 9.971, 6.155], [4.187, 3.244, 12.243], [6.66, 10.376, 8.391], [6.28, 5.552, 6.227], [3.852, 8.416, 7.195], [5.303, 1.534, 5.139], [3.381, 3.003, 5.987], [5.571, 2.79, 7.565], [1.128, 8.597, 5.327], [9.763, 10.302, 12.074], [5.718, 0.02, 5.586], [2.946, 6.941, 5.236], [3.477, 2.775, 14.727], [6.64, 1.447, 20.859], [6.487, 9.153, 23.168], [4.597, 7.707, 21.022], [6.927, 8.116, 19.975], [6.485, 3.906, 23.169], [10.036, 4.719, 19.086], [8.238, 3.58, 24.98], [8.237, 8.832, 24.981], [4.735, 5.021, 23.463], [9.08, 8.729, 14.459], [8.416, 2.807, 17.762], [10.003, 1.14, 20.762], [9.986, 9.155, 23.164], [1.244, 1.138, 24.927], [8.236, 10.269, 23.454], [8.132, 4.243, 19.353], [10.014, 1.834, 16.955], [4.706, 3.926, 19.662], [9.989, 1.18, 22.973], [4.738, 1.138, 24.927], [2.984, 3.908, 23.17], [4.769, 0.007, 21.269], [2.38, 5.095, 14.05], [4.738, 10.268, 23.455], [6.468, 0.261, 19.217], [1.234, 3.578, 24.988], [3.959, 0.132, 14.315], [5.368, 0.068, 16.749], [6.486, 6.431, 22.978], [2.986, 7.684, 24.559], [7.995, 5.228, 21.189], [2.986, 2.431, 24.555], [3.233, 6.796, 17.418], [9.987, 2.434, 24.555], [3.574, 8.126, 15.798], [2.999, 1.375, 20.878], [1.232, 8.831, 24.982], [1.236, 5.019, 23.462], [1.182, 3.838, 19.706], [2.996, 2.841, 19.326], [2.989, 1.184, 22.967], [8.258, 0.166, 21.35], [2.969, 6.493, 20.947], [4.732, 3.578, 24.983], [6.418, 6.484, 20.881], [5.284, 9.134, 19.748], [9.99, 3.903, 23.168], [8.229, 1.141, 24.925], [1.506, 5.11, 21.26], [1.242, 6.391, 24.931], [1.235, 10.271, 23.454], [4.651, 5.171, 21.309], [2.991, 6.434, 22.975], [2.985, 9.159, 23.172], [9.986, 6.43, 22.978], [8.238, 6.39, 24.933], [6.238, 5.298, 19.25], [6.899, 1.328, 17.531], [6.485, 1.181, 22.969], [4.738, 8.828, 24.981], [6.487, 7.682, 24.559], [1.628, 8.123, 18.025], [0.2, 1.977, 18.859], [9.987, 7.686, 24.557], [6.462, 2.823, 16.092], [2.515, 0.093, 16.666], [6.484, 2.433, 24.553], [8.238, 5.02, 23.46], [4.737, 6.388, 24.937], [8.582, 0.464, 16.995], [4.788, 2.518, 21.112], [7.466, 4.994, 14.541], [10.449, 0.706, 15.054], [1.432, 9.248, 19.46], [6.016, 7.463, 13.592], [3.094, 5.544, 19.104], [7.825, 4.021, 15.946], [4.392, 5.756, 12.21], [8.076, 6.734, 13.153], [4.375, 8.139, 18.292], [2.271, 1.411, 12.579], [10.314, 9.906, 19.322], [1.285, 10.5, 21.277], [7.512, 1.87, 11.555], [6.269, 2.761, 19.056], [8.014, 5.253, 17.21], [8.414, 2.554, 20.55], [9.319, 10.394, 13.933], [3.788, 1.698, 13.173], [3.889, 9.899, 15.962], [2.623, 4.216, 15.668], [1.507, 3.174, 16.527], [2.9, 10.334, 19.375], [7.823, 0.675, 14.05], [9.423, 3.29, 15.523], [10.266, 6.975, 16.171], [1.577, 7.957, 20.672], [1.145, 2.478, 21.157], [1.68, 5.808, 16.44]]}, "structure_after_r2SCAN": {"cell_angstrom": [10.5, 10.5, 30.0], "elements": "O Si O Si O O O O O O Si O Si O O O O Si O Si O O O Si O O Si O O O O Si Si Si O O Si O Si O O O O O O O Si Si Si O Si O Si Si O Si O O O O Si O Si Si O O O O O O Si O O Hf O O O O O O O Hf O O Hf O O Hf Hf Hf Hf O O O O O Hf O O O O O Hf O Hf Hf Hf O Hf O Hf Hf O O O Hf O Hf Hf O O O O Hf O O O O O O Hf O O Hf O O Hf O O Hf Hf O O O O O Mo O O Mo O Pb O O O O O O O O Mo Mo Mo Mo O O O O Pb O O O", "tags": "1000110001011011010110111001100111110001110011100010011110000100000001001121121222111222111222112121122121211221121121122122122221122211211222111111111111111111111111111111", "positions_angstrom": [[0.986, 3.373, 9.928], [8.499, 0.38, 6.236], [6.005, 5.307, 7.828], [9.253, 5.872, 6.771], [5.221, 0.928, 11.99], [7.126, 3.487, 9.408], [2.183, 1.842, 8.016], [8.112, 10.235, 7.679], [0.698, 2.908, 6.096], [6.507, 8.848, 8.958], [9.8, 2.844, 6.943], [10.48, 5.907, 10.004], [0.969, 1.953, 9.127], [5.594, 0.103, 7.209], [4.588, 4.803, 16.086], [0.85, 0.675, 10.093], [1.512, 9.627, 7.685], [6.967, 8.3, 10.384], [10.091, 1.973, 8.28], [9.675, 7.227, 9.519], [4.659, 4.256, 9.857], [7.318, 10.379, 5.224], [6.308, 0.848, 9.598], [4.904, 4.328, 11.478], [7.078, 9.596, 11.391], [7.854, 5.862, 5.938], [1.434, 7.113, 5.921], [1.734, 9.292, 11.659], [2.85, 8.14, 9.652], [1.994, 0.681, 5.656], [9.397, 4.352, 7.309], [2.679, 8.052, 11.297], [0.445, 9.815, 10.859], [0.072, 4.448, 10.739], [0.441, 6.461, 14.133], [5.967, 7.169, 10.882], [5.011, 2.874, 6.021], [5.503, 6.865, 5.72], [4.252, 7.87, 5.728], [8.369, 7.481, 10.441], [4.046, 8.249, 12.131], [9.066, 3.951, 11.007], [9.069, 6.907, 8.034], [4.816, 9.271, 5.012], [10.489, 8.626, 9.8], [6.476, 4.066, 11.811], [7.618, 3.302, 10.934], [2.5, 8.381, 8.077], [2.096, 2.129, 6.412], [8.59, 2.023, 6.213], [5.208, 7.122, 12.327], [5.71, 4.23, 5.44], [5.738, 3.947, 8.704], [1.407, 5.741, 13.082], [0.663, 4.598, 12.217], [6.577, 0.635, 11.196], [1.983, 6.724, 11.913], [1.685, 7.072, 7.541], [0.053, 6.23, 5.803], [9.991, 10.393, 5.93], [1.025, 9.971, 6.155], [3.935, 3.186, 12.064], [6.66, 10.376, 8.391], [6.28, 5.552, 6.227], [3.852, 8.416, 7.195], [5.303, 1.534, 5.139], [3.381, 3.003, 5.987], [5.571, 2.79, 7.565], [1.128, 8.597, 5.327], [9.873, 10.1, 12.056], [5.718, 0.02, 5.586], [2.946, 6.941, 5.236], [3.629, 2.593, 14.62], [7.543, 1.011, 20.605], [7.453, 8.737, 22.908], [5.519, 7.314, 20.641], [7.91, 7.75, 19.725], [7.45, 3.491, 22.909], [10.937, 4.372, 18.858], [9.203, 3.164, 24.72], [9.203, 8.416, 24.721], [5.701, 4.605, 23.202], [9.25, 8.616, 14.52], [9.277, 2.647, 17.432], [10.91, 0.719, 20.518], [10.951, 8.739, 22.904], [2.209, 0.722, 24.667], [9.201, 9.854, 23.194], [9.095, 3.824, 19.228], [10.819, 1.568, 16.72], [5.656, 3.587, 19.417], [10.955, 0.764, 22.713], [5.703, 0.722, 24.667], [3.949, 3.492, 22.91], [5.811, -0.381, 21.009], [2.523, 4.882, 13.941], [5.703, 9.852, 23.195], [7.358, -0.08, 18.873], [2.2, 3.162, 24.728], [4.292, 0.048, 14.155], [5.975, 0.065, 16.46], [7.452, 6.015, 22.718], [3.951, 7.268, 24.299], [8.949, 4.856, 20.982], [3.951, 2.015, 24.294], [4.168, 6.645, 17.16], [10.952, 2.018, 24.295], [4.13, 8.116, 15.623], [3.976, 1.022, 20.623], [2.197, 8.416, 24.722], [2.202, 4.603, 23.202], [2.09, 3.376, 19.329], [3.978, 2.483, 19.037], [3.954, 0.769, 22.707], [9.179, -0.251, 21.073], [3.892, 6.081, 20.678], [5.698, 3.162, 24.723], [7.371, 6.121, 20.626], [6.27, 8.757, 19.438], [10.955, 3.488, 22.908], [9.195, 0.726, 24.665], [2.512, 4.639, 20.898], [2.208, 5.975, 24.671], [2.2, 9.855, 23.194], [5.622, 4.8, 21.05], [3.956, 6.018, 22.715], [3.95, 8.743, 22.912], [10.951, 6.014, 22.718], [9.204, 5.974, 24.673], [7.265, 4.917, 18.986], [7.667, 1.126, 17.236], [7.45, 0.765, 22.709], [5.703, 8.412, 24.721], [7.453, 7.266, 24.299], [2.685, 7.804, 17.98], [0.981, 1.591, 18.627], [10.952, 7.271, 24.297], [7.273, 2.785, 15.949], [3.089, 0.037, 16.637], [7.45, 2.017, 24.292], [9.204, 4.604, 23.2], [5.702, 5.972, 24.677], [9.358, 0.224, 16.806], [5.72, 2.152, 20.866], [8.253, 4.575, 14.056], [11.085, 0.349, 14.84], [2.374, 8.884, 19.415], [6.222, 7.272, 13.53], [4.186, 5.29, 18.773], [8.733, 3.799, 15.552], [4.474, 5.673, 12.211], [8.367, 6.724, 13.146], [5.521, 7.819, 17.849], [2.273, 1.194, 12.608], [11.244, 9.492, 19.153], [2.241, 10.102, 21.057], [7.707, 1.769, 11.468], [7.214, 2.392, 18.86], [9.099, 5.218, 16.587], [9.343, 2.148, 20.349], [9.682, 10.227, 13.945], [3.804, 1.638, 13.087], [4.424, 9.882, 15.806], [2.977, 4.235, 15.616], [2.151, 3.128, 16.756], [3.909, 9.915, 19.224], [8.342, 0.746, 14.175], [10.283, 2.953, 15.162], [10.668, 6.971, 16.306], [2.473, 7.552, 20.591], [2.115, 2.037, 20.816], [2.256, 5.743, 16.376]]}, "run_times": ["melt and quench of 2 cells with the learned potential PET-MAD, 64 runs (172 atoms): 2,298 to 9,386 s each on 4 vCPUs (AMD EPYC, Intel Xeon).", "r²SCAN relaxation, 128 runs (172 atoms): 112 to 1,208 s each on 16 vCPUs (AMD EPYC, Intel Xeon).", "HSE06 single point, 4 runs (172 atoms): 526 to 946 s each on 16 vCPUs (AMD EPYC, Intel Xeon)."]}